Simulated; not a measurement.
{"formula": "LaZnAlGe2", "space_group": "P3m1", "property": "band gap", "method": {"name": "HSE06, without phonons or spin–orbit coupling", "program": "dft", "known_error": "In our tests HSE06 closed several narrow gaps, of up to 0.3 eV, and an optical one of 0.75 eV. A zero can also be false where the real crystal has a lower symmetry."}, "values": {"band_gap_eV": 0.0}, "structure": {"cell": {"a": 4.25, "c": 7.118}, "sites": [["La", "1a", 0, 0, 0], ["Zn", "1b", "1/3", "2/3", 0.3482], ["Al", "1c", "2/3", "1/3", 0.6163], ["Ge", "1b", "1/3", "2/3", 0.7298], ["Ge", "1c", "2/3", "1/3", 0.2593]], "relaxed_in": "r²SCAN", "starting_structure": "a guess, made by putting other elements into another crystal's structure, and relaxing or resizing it with learned potentials"}, "ground_state": {"method": "r²SCAN", "program": "dft", "energy_above_hull_meV_per_atom": 0, "band_gap_eV": 0.0, "magnetic_order": "none"}, "notes_on_the_results": {"notes": ["The valence and conduction bands overlap, by at least 0.52 eV."]}, "run_times": {"this_property": ["HSE06 single point with band energies (5 atoms, 196 k-points, bands at 5 k-points): 26 s on 16 vCPUs (AMD EPYC)."]}}